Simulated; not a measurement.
{"formula": "Pd5ZnP", "space_group": "P4/mmm", "property": "orbital make-up of the electronic states", "method": {"name": "r²SCAN, with Löwdin's projections of the states", "program": "our DFT code", "known_error": "In our tests on 61 crystals, our DFT code and VASP agreed within 0.05 eV on a centre and 1 point on a share nine times in ten, but another choice of orbitals often changes a share by 10 to 60% of itself, and typically moves a centre by 0.1 eV, or by 0.3 for an early metal's d and 0.7 for a metal's p."}, "notes": ["Our DFT code projects the states on free atoms' orbitals, made orthogonal by Löwdin's method, and our own script averages over energy, so counts and shares are approximate.", "A shell's centre is the mean energy of the middle 80% of its filled states, over all its element's atoms, and its marks are the means around their 10% and 90% points. Its count includes its share of the bonds, so a formally empty shell has one too.", "In our tests against measurement (in arXiv:1505.05245 and arXiv:2007.11150), r²SCAN put the d states of Zn and Cd 1.6 to 3.2 eV too high.", "Energies are from the Fermi level, and states are counted down to −12 eV, or −17 for Zn 3d and P 3p. A shell may have gaps between its marks, so its centre is a mean and needn't be a level. Weight in a distant band can pull a mark far out, and the centre too.", "Densities of states are of both spins, and are converged to about 5%, except beside narrow peaks and in dips. Those at the Fermi level are averaged over about 0.1 eV, so beside a steep edge they take in its tail.", "The rest of the states lies in shells that aren't named, such as most elements' outer s, or in no orbital, as between the atoms. Most metals' empty p shells aren't projected on, so their neighbours' counts and shares take in part of that weight."], "structure": {"cell": {"a": 3.89, "c": 6.812}, "sites": [["Pd", "1a", 0, 0, 0], ["Pd", "4i", 0, 0.5, 0.2924], ["Zn", "1c", 0.5, 0.5, 0], ["P", "1b", 0, 0, 0.5]], "relaxed_in": "r²SCAN", "starting_structure": "a calculated one from the Materials Project"}, "values": {"filled_shells": {"Pd 4d": {"electrons_per_atom": 9.3, "centre_eV": -2.81, "lower_mark_eV": -5.1, "upper_mark_eV": -1.0}, "Zn 3d": {"electrons_per_atom": 10.0, "centre_eV": -6.77, "lower_mark_eV": -6.9, "upper_mark_eV": -6.2}, "P 3p": {"electrons_per_atom": 3.4, "centre_eV": -5.18, "lower_mark_eV": -6.8, "upper_mark_eV": -0.9}}, "states_at_the_fermi_level_per_eV_per_atom": 0.3, "mean_states_per_eV_per_atom_in_ranges_from_the_fermi_level": {"−1.5 to 0 eV": 1.03, "−0.3 to 0 eV": 0.48, "0 to 0.3 eV": 0.25, "0 to 1.5 eV": 0.23}, "shares_at_the_fermi_level_percent": {"Pd 4d": 50, "P 3p": 18, "Zn 3d": 1, "the rest": 32}, "states_at_the_fermi_level_per_eV_per_atom_of_its_element": {"Pd 4d": 0.21, "Zn 3d": 0.013, "P 3p": 0.37}}, "ground_state": {"method": "r²SCAN", "program": "our DFT code", "energy_above_hull_meV_per_atom": 0, "magnetic_order": "none"}, "notes_on_the_results": {"notes": ["Within 1.5 eV of the Fermi level the density of states, per eV and atom and averaged over about 0.1 eV, is highest (2.15) at the lower end of that range. Within 1.5 eV of the Fermi level it is lowest (0.15) at +0.55 eV."]}, "run_times": {"this_property": ["Our DFT code, r²SCAN single point with density of states (7 atoms, 405 k-points, 2,890-point k-mesh for the density of states): 28 s on 4 vCPUs (AMD EPYC)."]}}